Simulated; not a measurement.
{"formula": "CaYAuTe3", "space_group": "P2_1/m", "property": "band gap", "method": {"name": "HSE06, without phonons or spin–orbit coupling, but for the values that name the coupling", "program": "dft"}, "notes": ["The change that spin–orbit coupling makes to the gap is from HSE06 made self-consistent with it.", "In our tests on 16 gaps under 4 eV, HSE06 with the coupling was 0.2 eV narrower than measured on average, and it can be 1 eV narrower in an ionic crystal.", "Coordinates of k are in the reciprocal axes of the conventional cell."], "structure": {"cell": {"a": 8.352, "b": 4.255, "c": 10.148, "beta": 103.1}, "sites": [["Ca", "2e", 0.209, 0.25, 0.2808], ["Y", "2e", 0.6814, 0.25, 0.1737], ["Au", "2e", 0.0927, 0.25, 0.586], ["Te", "2e", 0.0659, 0.25, 0.8524], ["Te", "2e", 0.5881, 0.25, 0.8557], ["Te", "2e", 0.7128, 0.25, 0.4776]], "relaxed_in": "r²SCAN+rVV10", "starting_structure": "a calculated one from the Open Quantum Materials Database"}, "values": {"band_gap_eV": 0.77, "gap_type": "indirect", "valence_top_at": "Γ", "conduction_bottom_at": "zone-boundary point k = (0, 0, 0.5)", "least_direct_gap_eV": 0.88, "least_direct_gap_at": "zone-boundary point k = (0, 0, 0.5)", "band_gap_with_spin_orbit_eV": 0.65, "least_direct_gap_with_spin_orbit_eV": 0.78}, "ground_state": {"method": "r²SCAN+rVV10", "program": "dft", "energy_above_hull_meV_per_atom": 32, "band_gap_eV": 0.43, "band_gap_with_spin_orbit_eV": 0.34, "magnetic_order": "none"}, "notes_on_the_results": {"notes": ["The coupling changes the ground state's gap, and its direct gaps on average, by so little that the bands are taken not to be inverted by it."], "on_the_method": {"known_error": "In our tests on 27 semiconductors to which it gave under 1 eV, HSE06 missed the measured gap by 0.2 eV on average."}}, "run_times": {"this_property": ["HSE06 single point with band energies, 3 runs (12 atoms): from 17 s (12 k-points, bands at 3 k-points) to 52 s (48 k-points, bands at 2 k-points) on 16 vCPUs (AMD EPYC), summing to 1.7 min.", "HSE06+SOC single point (12 atoms, 30 k-points): 3.0 min on 16 vCPUs (AMD EPYC).", "Together these used 75 vCPU-minutes."]}}